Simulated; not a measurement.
{"formula": "K3CeAc3O8", "space_group": "R-3m", "property": "refractive index and optical absorption", "method": {"name": "r²SCAN by independent particles, moved to HSE06's gap, without excitons, local fields, phonons or spin–orbit coupling", "program": "dft", "known_error": "In our tests on 54 crystals with direct gaps over 1.2 eV, it missed the refractive index measured below the gap by 3% on average, while Abbe numbers were about a quarter too high, and absorption near the edge was often only half the measured."}, "notes": ["r²SCAN misplaces the f levels of Ce, so the transitions from or to them are unreliable.", "The onsets share the error of HSE06's gap. In our three tests on gaps that end in an empty f level, HSE06 without spin–orbit coupling lay 0 to 1.1 eV above the measured optical gap.", "The remaining notes are on the crystal's structure and ground state.", "The gap in r²SCAN is typically 20 to 30% too narrow, by our tests.", "With spin–orbit coupling a gap in r²SCAN is usually too narrow, so it needn't be nearer the real one than the gap without."], "caution": "Some of these results are doubtful; see the notes after them.", "structure": {"cell": {"a": 7.579, "c": 18.739}, "sites": [["K", "9d", 0.5, 0, 0.5], ["Ce", "3a", 0, 0, 0], ["Ac", "9e", 0.5, 0, 0], ["O", "6c", 0, 0, 0.2676], ["O", "18h", 0.1518, 0.8482, 0.0598]], "relaxed_in": "r²SCAN", "starting_structure": "a calculated one from the Alexandria database"}, "values": {"refractive_index_at_long_wavelengths": 1.79, "electronic_permittivity": 3.2, "refractive_index_at_589_nm": 1.82, "refractive_index_at_589_nm_by_polarisation": {"across c": 1.86, "along c": 1.73}, "birefringence_at_long_wavelengths": 0.115, "birefringence_at_589_nm": 0.127, "abbe_number": 35, "onset_of_direct_absorption_at_1_per_μm_eV": 4.64, "onset_above_band_gap_eV": 0.36, "onset_of_direct_absorption_at_10_per_μm_eV": 4.83, "direct_absorption_at_589_nm_per_μm": 0, "efficiency_of_an_ideal_solar_cell_0.5_μm_thick_by_direct_absorption_percent": 0.0}, "ground_state": {"method": "r²SCAN", "program": "dft", "energy_above_hull_meV_per_atom": 55, "magnetic_order": "none"}, "notes_on_the_results": {"notes": ["Every transition is moved up by 1.64 eV, which makes the least direct gap 4.33 eV, as in HSE06. The band gap in HSE06 is 4.29 eV, and without phonons nothing is absorbed between the two.", "The transition across r²SCAN's least direct gap, at Γ, is forbidden or nearly so: its Kane energy 2|p|²/m is under 0.01 eV. The first transition at that point whose mean Kane energy is 1 eV or more lies 1.73 eV higher.", "Direct absorption that is under 1 per μm, but can still matter in a thick piece, begins at the least direct gap of 4.33 eV.", "Some polarisation reaches 1 per μm at 4.63 eV, and at 4.72 eV all of them do, a spread of 0.09 eV. By axis, it is first reached at 4.63 eV across c and 4.72 eV along c.", "Up to 11 eV, the mean ε₂, smoothed by 0.1 eV, has peaks of 1.1 at 5.1 eV and 2.6 at 7.0 eV.", "Spin–orbit coupling, which is left out, narrows the least direct gap by 0.39 eV, and may move the onsets by as much."]}, "run_times": {"this_property": ["HSE06 single point with band energies (15 atoms, 3×3×3 k-mesh, bands at 5 k-points): 3.6 min on 32 vCPUs (Intel Xeon).", "r²SCAN single point with independent-particle optics, 2 runs (15 atoms, 4×4×4 k-mesh): 38 s (1 k-point for the optics, 76 empty bands) and 22 min (108 empty bands, k·p interpolation between the k-points) on 4 vCPUs (Intel Xeon).", "Together these used 3.4 vCPU-hours."]}}